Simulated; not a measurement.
{"material": "amorphous Er₂Ti₂O₇ on 4H-SiC", "family": "amorphous insulators on GaN and silicon carbide", "design": {"channel": "4H-SiC", "host": "Ti", "guest": "Er", "share": 0.5, "nitrogen": 0}, "what": "one cell of amorphous Er₂Ti₂O₇", "formula": "Er18Ti18O63", "method": "Quenched from the melt with the learned potential PET-MAD, which also gave the vibrations, and relaxed with its cell in r²SCAN (our DFT code). The gap with vibrations is from one snapshot, so its difference from the gap at rest is noisy. A gap is at Γ. It passes over one filled level for every 20 anions, and up to as many empty ones that are spread over fewer than ten atoms. The optical permittivity is from r²SCAN in VASP.", "check_against_measurements": {"summary": "Barriers for holes were compared with 18 photoemission values from three groups, mostly of simple oxides on GaN. A change of insulator within one group's values was 0.63 eV off, against 1.03 eV for predicting no change, but among the metal oxides alone it was hardly better than predicting no change. Barriers for electrons failed the same check (1.6 eV off, no better than no change), and oxynitrides, the interface's own dipole and the other properties are unchecked.", "properties": {"barrier for holes": {"bar": "missed, with an error in a change of 0.63 eV, where 0.5 was allowed and predicting no change gives 1.03", "least_change_taken_as_resolved": "0.65 eV"}}, "failed": {"barrier for electrons": "an error in a change of 1.63 eV, against a bar of 0.50 and 1.60 for predicting no change"}}, "known_limit": "Against 12 measured cases on GaN and SiC, ten of this method's conduction edges were within about 0.8 eV, as often high as low. MgO's was about 3 eV too low, and that of an oxide of Al and Ti 1.5 eV too high. So a change in the barrier for electrons between insulators was no better than predicting none. Where our DFT code holds a lanthanide's 4f shell in the core, it uses pslibrary's PAW files with an added f projector. That projector was set by agreement with VASP, so a repeat in VASP isn't wholly independent.", "caveats": ["The learned potential treated Er as Y. DFT has Er with its 4f shell in the core, so the edges leave out any 4f levels.", "By our own rule, a cell is partly crystallised if its cations' strongest Bragg peak is over half a perfect crystal's. Glassy ones have 0.15 to 0.4 of it, and some lie between.", "The hybrid's gaps of these glasses can miss those of real films by about 2 eV either way. Silica's is 9.9 eV against a measured 8.9 (Afanas'ev and Stesmans, 2000), and MgO's barriers on GaN are 2.3 eV for holes and 0.1 for electrons, against a measured 1.2 and 2.8 (Supardan and colleagues, 2019)."], "quench_ps": 13.8, "partly_crystallised": false, "density_g_cm3": 6.291, "optical_permittivity_zz": 4.304, "gap_ev": {"r2scan": 3.32, "hse06": 4.527, "dielectric_dependent_pbe0": 5.125, "dielectric_dependent_pbe0_with_vibrations": 4.757}, "cations": {"Er": {"anions_around": 6.722, "median_bond_angstrom": 2.291}, "Ti": {"anions_around": 5.778, "median_bond_angstrom": 1.942}}, "largest_force_left_ev_angstrom": 0.051, "structure_from_learned_potential": {"lattice_angstrom": [[10.992, 0.0, 0.0], [0.0, 10.992, 0.0], [0.0, 0.0, 10.992]], "sites_fractional": [["O", 0.9496, 0.8369, 0.6294], ["Er", 0.9973, 0.9508, 0.2794], ["Er", 0.3395, 0.2513, 0.6381], ["Er", 0.1534, 0.277, 0.8852], ["O", 0.1869, 0.2889, 0.29], ["O", 0.9808, 0.2293, 0.6436], ["O", 0.3968, 0.1354, 0.0981], ["Er", 0.0687, 0.0048, 0.6772], ["Er", 0.0429, 0.7216, 0.4911], ["Ti", 0.6297, 0.2625, 0.0208], ["O", 0.5816, 0.4232, 0.5872], ["O", 0.5129, 0.1783, 0.5804], ["Er", 0.5609, 0.0062, 0.4762], ["Ti", 0.9762, 0.0219, 0.9749], ["O", 0.6454, 0.1289, 0.1382], ["O", 0.9501, 0.3394, 0.2785], ["O", 0.5561, 0.6386, 0.2656], ["O", 0.6685, 0.4088, 0.9212], ["Ti", 0.0612, 0.2702, 0.1601], ["O", 0.2917, 0.7004, 0.0717], ["Ti", 0.3176, 0.5343, 0.6865], ["Er", 0.3256, 0.8121, 0.6404], ["O", 0.7483, 0.7883, 0.7936], ["O", 0.7696, 0.3442, 0.1134], ["O", 0.5255, 0.3632, 0.1036], ["Ti", 0.5953, 0.3736, 0.7766], ["O", 0.7254, 0.2889, 0.6911], ["Ti", 0.7397, 0.5053, 0.5904], ["O", 0.3053, 0.5094, 0.3009], ["Er", 0.8033, 0.1925, 0.2672], ["O", 0.1624, 0.8878, 0.5154], ["O", 0.9187, 0.7905, 0.3626], ["Ti", 0.1136, 0.1921, 0.4218], ["O", 0.5378, 0.3585, 0.3656], ["O", 0.6859, 0.5389, 0.7432], ["O", 0.0412, 0.6965, 0.0331], ["O", 0.1823, 0.1923, 0.0663], ["Er", 0.4426, 0.0384, 0.8798], ["O", 0.8334, 0.5509, 0.9954], ["O", 0.8094, 0.5596, 0.2798], ["O", 0.1746, 0.4025, 0.7189], ["O", 0.6941, 0.1479, 0.4259], ["Ti", 0.8506, 0.2057, 0.7639], ["O", 0.8086, 0.9868, 0.2458], ["O", 0.1823, 0.0501, 0.3082], ["O", 0.092, 0.3583, 0.4904], ["Er", 0.7276, 0.7564, 0.3434], ["O", 0.2691, 0.6537, 0.7868], ["O", 0.2964, 0.9509, 0.9816], ["Er", 0.183, 0.7914, 0.9237], ["O", 0.1987, 0.1355, 0.5499], ["O", 0.7018, 0.8764, 0.5332], ["Ti", 0.2038, 0.4791, 0.4304], ["O", 0.0265, 0.1289, 0.8544], ["O", 0.9219, 0.5202, 0.5714], ["O", 0.3004, 0.1713, 0.8104], ["O", 0.3536, 0.9284, 0.2123], ["O", 0.939, 0.3799, 0.8088], ["O", 0.8341, 0.0429, 0.713], ["Er", 0.1494, 0.6334, 0.1805], ["O", 0.001, 0.8902, 0.8781], ["O", 0.4255, 0.421, 0.7659], ["O", 0.3986, 0.8827, 0.4634], ["O", 0.1668, 0.7894, 0.3063], ["O", 0.4542, 0.1269, 0.3322], ["Ti", 0.2484, 0.032, 0.1118], ["Ti", 0.7988, 0.8849, 0.6673], ["Ti", 0.2591, 0.9104, 0.3738], ["Ti", 0.9014, 0.4673, 0.3715], ["O", 0.4779, 0.8814, 0.7544], ["Er", 0.5684, 0.6992, 0.7989], ["Ti", 0.7108, 0.9394, 0.1192], ["O", 0.5566, 0.2172, 0.8726], ["Er", 0.4933, 0.5443, 0.438], ["O", 0.5887, 0.9131, 0.2786], ["Er", 0.6629, 0.5317, 0.1169], ["O", 0.2118, 0.9095, 0.7583], ["Er", 0.3917, 0.3021, 0.2392], ["O", 0.9591, 0.1435, 0.1355], ["O", 0.8197, 0.9622, 0.9959], ["Er", 0.8648, 0.7483, 0.9639], ["O", 0.8073, 0.2196, 0.9237], ["O", 0.7403, 0.7737, 0.1286], ["O", 0.4419, 0.6349, 0.6255], ["O", 0.2079, 0.6086, 0.5451], ["O", 0.6835, 0.6238, 0.4975], ["O", 0.336, 0.4209, 0.5258], ["Ti", 0.8636, 0.3939, 0.9712], ["O", 0.0581, 0.5555, 0.3564], ["O", 0.9732, 0.1156, 0.401], ["O", 0.0328, 0.3803, 0.0374], ["Ti", 0.6211, 0.2823, 0.4901], ["Ti", 0.4951, 0.0398, 0.2014], ["Er", 0.4676, 0.762, 0.1272], ["O", 0.5605, 0.6542, 0.9873], ["O", 0.5499, 0.9365, 0.0418], ["O", 0.7755, 0.3786, 0.4557], ["O", 0.0881, 0.9554, 0.0902], ["Ti", 0.0183, 0.3891, 0.6498]]}, "structure_after_r2scan": {"lattice_angstrom": [[11.061, 0.077, -0.066], [0.077, 10.742, 0.061], [-0.066, 0.061, 10.843]], "sites_fractional": [["O", 0.9536, 0.8307, 0.627], ["Er", 0.9994, 0.9497, 0.2722], ["Er", 0.3394, 0.2497, 0.6412], ["Er", 0.1543, 0.2767, 0.8862], ["O", 0.1892, 0.2977, 0.2942], ["O", 0.9804, 0.2302, 0.6396], ["O", 0.3964, 0.1388, 0.0996], ["Er", 0.0649, 0.0034, 0.6717], ["Er", 0.0458, 0.7205, 0.4869], ["Ti", 0.6249, 0.2672, 0.0267], ["O", 0.5808, 0.4256, 0.5853], ["O", 0.5109, 0.1763, 0.5837], ["Er", 0.5589, 0.0022, 0.4821], ["Ti", 0.9747, 0.025, 0.9703], ["O", 0.6451, 0.1301, 0.1463], ["O", 0.9507, 0.331, 0.2855], ["O", 0.5541, 0.6406, 0.2611], ["O", 0.6714, 0.4059, 0.9217], ["Ti", 0.0609, 0.2702, 0.1627], ["O", 0.2911, 0.6981, 0.0695], ["Ti", 0.3146, 0.538, 0.6843], ["Er", 0.3232, 0.8171, 0.6457], ["O", 0.7503, 0.7862, 0.7956], ["O", 0.7672, 0.3422, 0.117], ["O", 0.5219, 0.3712, 0.1048], ["Ti", 0.5928, 0.3718, 0.7733], ["O", 0.7213, 0.283, 0.6901], ["Ti", 0.7381, 0.5076, 0.5872], ["O", 0.3095, 0.5103, 0.2961], ["Er", 0.8049, 0.1876, 0.2724], ["O", 0.1626, 0.886, 0.5168], ["O", 0.9204, 0.7894, 0.358], ["Ti", 0.1115, 0.1902, 0.4233], ["O", 0.5367, 0.3617, 0.3637], ["O", 0.6827, 0.539, 0.7417], ["O", 0.0411, 0.697, 0.0341], ["O", 0.1834, 0.1956, 0.0684], ["Er", 0.443, 0.0399, 0.8824], ["O", 0.8295, 0.5536, 0.9972], ["O", 0.8073, 0.5603, 0.2804], ["O", 0.1745, 0.4016, 0.7211], ["O", 0.6917, 0.1422, 0.4273], ["Ti", 0.8542, 0.2065, 0.7613], ["O", 0.8095, 0.9835, 0.2485], ["O", 0.1809, 0.0526, 0.3035], ["O", 0.0902, 0.3583, 0.4912], ["Er", 0.7308, 0.7589, 0.3427], ["O", 0.2634, 0.6592, 0.7851], ["O", 0.3042, 0.9455, 0.9833], ["Er", 0.1798, 0.7957, 0.9245], ["O", 0.1996, 0.1341, 0.553], ["O", 0.7043, 0.8742, 0.5337], ["Ti", 0.2057, 0.4723, 0.4235], ["O", 0.0343, 0.1292, 0.8487], ["O", 0.9207, 0.5268, 0.5638], ["O", 0.3035, 0.1747, 0.8169], ["O", 0.3563, 0.9262, 0.2163], ["O", 0.9344, 0.384, 0.8046], ["O", 0.8412, 0.0408, 0.711], ["Er", 0.1522, 0.6351, 0.1801], ["O", 0.9959, 0.8898, 0.8737], ["O", 0.4252, 0.4165, 0.7618], ["O", 0.3971, 0.8843, 0.4686], ["O", 0.1642, 0.7907, 0.3048], ["O", 0.4513, 0.1289, 0.3371], ["Ti", 0.2517, 0.0315, 0.1112], ["Ti", 0.8045, 0.881, 0.6666], ["Ti", 0.2588, 0.9111, 0.3751], ["Ti", 0.903, 0.4678, 0.3733], ["O", 0.4775, 0.8868, 0.7518], ["Er", 0.5727, 0.7038, 0.7942], ["Ti", 0.7107, 0.9397, 0.1189], ["O", 0.557, 0.2148, 0.8765], ["Er", 0.4906, 0.5475, 0.4353], ["O", 0.5909, 0.9137, 0.2866], ["Er", 0.6631, 0.5372, 0.1172], ["O", 0.2086, 0.916, 0.7611], ["Er", 0.3917, 0.3061, 0.2399], ["O", 0.9624, 0.1379, 0.1418], ["O", 0.8207, 0.9604, 0.9985], ["Er", 0.8657, 0.7501, 0.9664], ["O", 0.8214, 0.2112, 0.9257], ["O", 0.7392, 0.7698, 0.129], ["O", 0.4385, 0.6389, 0.6255], ["O", 0.2062, 0.6041, 0.5428], ["O", 0.676, 0.6266, 0.4927], ["O", 0.3373, 0.4169, 0.5231], ["Ti", 0.8598, 0.3931, 0.9712], ["O", 0.0599, 0.5542, 0.3505], ["O", 0.9756, 0.1034, 0.4074], ["O", 0.0282, 0.3792, 0.0361], ["Ti", 0.6198, 0.2802, 0.4905], ["Ti", 0.4971, 0.0404, 0.2066], ["Er", 0.4636, 0.7614, 0.1212], ["O", 0.5588, 0.6573, 0.9821], ["O", 0.5491, 0.9382, 0.0445], ["O", 0.7747, 0.377, 0.4573], ["O", 0.0933, 0.954, 0.0822], ["Ti", 0.0188, 0.3927, 0.6494]]}, "run_times": ["r²SCAN and HSE06 on the channel's crystal in our DFT code (8 atoms): 8 s on 16 vCPUs (Intel Xeon).", "melt, quench and vibrations of the glass with PET-MAD, 6 runs (99 atoms): 1,523 to 1,860 s each on 4 vCPUs (AMD EPYC).", "r²SCAN relaxation of the glass in our DFT code, 6 runs (99 atoms): 269 to 565 s each on 16 vCPUs (Intel Xeon).", "levels of the glass in our DFT code, once with HSE06 and twice with dielectric-dependent PBE0, 6 runs (99 atoms): 310 to 851 s each on 16 vCPUs (Intel Xeon).", "melt and quench of the insulator on the channel with PET-MAD, 10 runs (279 atoms): 729 to 2,580 s each on 16 vCPUs (AMD EPYC, Intel Xeon).", "r²SCAN relaxation of the stack in our DFT code, 10 runs (375 atoms): 301 to 792 s each on 16 vCPUs (Intel Xeon)."]}